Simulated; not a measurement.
{"formula": "BaSc2Te4", "space_group": "Pnma", "property": "point defect", "of": {"defect": "interstitial H"}, "method": {"name": "r²SCAN+rVV10 supercell at one k-point, searched from several starting structures in PBEsol, corrected for its size, and set against HSE06's band edges", "program": "VASP 6.6.1, with our DFT code for the band edges and the permittivity, and pydefect 0.10.1 for the correction", "known_error": "Hydrogen's levels were 0.07 eV from measured ones on average in eight semiconductors; formation energies were 0.5 eV off for Schottky and Frenkel pairs, nearly all in halides, and a like calculation of neutral oxygen vacancies was 0.8 eV off."}, "notes": ["Charges from +1 to −1 were calculated, in a supercell of 84 atoms whose images lie 12.9 Å apart. There, at one mean-value k-point, away from Γ, VASP relaxed eleven defect structures with PBEsol, and then, with r²SCAN+rVV10, the best at each charge that the defect held. A relaxation stops, often at its first step in the second functional, once it is predicted to gain under 4 meV more in the first or 8 meV in the second, and that gain is counted. One that runs out of steps may have up to 50 meV left. The size correction (after Kumagai and Oba) uses a static permittivity of 16 to 20 by axis.", "H₂ is taken as no richer than at 1000 K and 1 bar, and all else is at 0 K.", "Only its likeliest places were calculated, so a lower one may have been missed. Only the nearest neighbours are listed, so longer bonds may be left out.", "The remaining notes are on the crystal's structure and ground state.", "Without spin–orbit coupling, a narrow gap in r²SCAN+rVV10 of a compound of Sb, Te, Hg or Tl can be too wide as well as too narrow.", "With spin–orbit coupling a gap in r²SCAN+rVV10 is usually too narrow, so it needn't be nearer the real one than the gap without."], "caution": "The crystal's structure or ground state is in some doubt; see the notes after the results.", "structure": {"cell": {"a": 13.349, "b": 4.284, "c": 15.595}, "sites": [["Ba", "4c", 0.2374, 0.25, 0.1718], ["Sc", "4c", 0.0561, 0.25, 0.3904], ["Sc", "4c", 0.0804, 0.25, 0.9035], ["Te", "4c", 0.0882, 0.25, 0.5738], ["Te", "4c", 0.297, 0.25, 0.8502], ["Te", "4c", 0.3781, 0.25, 0.5264], ["Te", "4c", 0.4716, 0.25, 0.2845]], "relaxed_in": "r²SCAN+rVV10", "starting_structure": "a calculated one from the Materials Project"}, "values": {"host_band_gap_eV": 1.04, "stable_charges": [1, -1], "transition_levels": [{"charges": "+1/-1", "above_valence_band_eV": 0.6, "below_conduction_band_eV": 0.44}], "formation_energy_with_fermi_level_at_valence_band_top_eV": {"+1": 1.38, "-1": 2.59}, "formation_energy_with_fermi_level_in_mid_gap_eV": 1.9, "growth_for_these_energies": {"favours_the_defect": "most", "chemical_potentials_from_elements_at_0_K_eV": {"H": -0.71}, "in_equilibrium_with": ["H₂ gas at 1000 K and 1 bar"]}}, "ground_state": {"method": "r²SCAN+rVV10", "program": "our DFT code", "energy_above_hull_meV_per_atom": 0, "magnetic_order": "none"}, "notes_on_the_results": {"notes": ["Aligned by the mean electrostatic potential, HSE06's valence-band top lies 0.18 eV below r²SCAN+rVV10's, and its conduction-band bottom 0.20 eV above r²SCAN+rVV10's, whose gap is 0.65 eV with the supercell's settings. These values leave out spin–orbit coupling, which narrows the ground state's gap by 0.22 eV. Unless it is said below, a deep level stays put while those edges move, so its depth changes by that edge's shift.", "The level (+1/−1) takes more than one electron at once (negative U), and there the charge 0 lies 0.42 eV higher by a hydrogen-like estimate.", "At a charge of +1, it has 1 Te at 1.78 Å. At a charge of −1, it has 1 Sc at 1.90 Å and 1 Ba at 2.77 Å.", "The remaining notes are on the crystal's structure and ground state.", "The ground state's band edges weren't searched for again with spin–orbit coupling, so its gap with that may be too wide."]}, "run_times": {"this_property": ["Our DFT code, r²SCAN single point, 2 runs (28 atoms): 23 s (12 k-points) and 91 s (60 k-points) on 4 vCPUs (Intel Xeon).", "Our DFT code, r²SCAN single point with band energies (28 atoms, 24 k-points, bands at 63 k-points): 4 s on one H100 GPU.", "Our DFT code, r²SCAN single point with band energies (28 atoms, 24 k-points, bands at 4 k-points): 67 s on 4 vCPUs (Intel Xeon Platinum 8375C).", "Our DFT code, HSE06 single point with band energies (28 atoms, 10 k-points, bands at 1 k-point): 4.8 min on 32 vCPUs (AMD EPYC).", "Our DFT code, r²SCAN single point with band energies (28 atoms, 24 k-points, bands at 4 k-points): 16 s on 16 vCPUs (AMD EPYC).", "Our DFT code, r²SCAN DFPT Γ-point phonons, permittivity and Born charges with their ground state (28 atoms, 60 k-points, further k-points of its own for the field's response): 9.6 min on 16 vCPUs (AMD EPYC).", "pydefect, finite-size charge corrections, 11 runs: 2 to 3 s each on 4 vCPUs, summing to 30 s.", "Its runs, timed or not, include those on the perfect crystal, and any on an element, but not those behind its hull of competing phases."]}}